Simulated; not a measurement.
{"formula": "SrCrO4", "space_group": "I4_1/a", "property": "point defect", "of": {"defect": "N on O's site"}, "method": {"name": "r²SCAN supercell at one k-point, searched from several starting structures in PBEsol, relaxed in VASP, given its energies by single points in our DFT code, corrected for its size, and set against HSE06's band edges", "program": "VASP 6.6.1 for the supercells' structures, with our DFT code for their energies, our DFT code for the band edges and the permittivity, and pydefect 0.10.1 for the correction", "known_error": "Twenty-four acceptors' levels were 0.26 eV from measured ones on average, and mostly too deep; formation energies were 0.5 eV off for Schottky and Frenkel pairs, nearly all in halides, and a like calculation of neutral oxygen vacancies was 0.8 eV off. All those tests but the oxygen vacancies' had VASP's energies for the supercells, and not our DFT code's. The cells weren't relaxed again in our DFT code, which would usually change the energies only slightly. A capture's relaxation and emission peak are more sensitive to that."}, "notes": ["Charges from +3 to −1 were calculated, in a supercell of 60 atoms whose images lie 10.3 Å apart. There, at one mean-value k-point, away from Γ, VASP relaxed 16 defect structures with PBEsol, and then, with r²SCAN, the best at each charge that the defect held. A relaxation stops, often at its first step in the second functional, once it is predicted to gain under 4 meV more in the first or 8 meV in the second, and that gain is counted. One that runs out of steps may have up to 50 meV left. The size correction (after Kumagai and Oba) uses a static permittivity of 8.1 to 12.0 by axis.", "No charge more positive than +3 was calculated, though it may reach one, so a level may be missing, and the formation energy too high. Only the nearest neighbours are listed, so longer bonds may be left out. In such a compound of Cr, HSE06's gap may be too wide as well as too narrow, and the levels' depths err with it. The edges' error also passes into the formation energies of charged states, and of those with a shallow or localised carrier.", "The remaining notes are on the crystal's structure and ground state.", "In a chromate or an alkali metal's vanadate, the gap in r²SCAN can be too wide, as four were by 15 to 23% in our tests."], "structure": {"origin_choice": 2, "cell": {"a": 5.189, "c": 12.325}, "sites": [["Sr", "4a", 0, 0.25, 0.125], ["Cr", "4b", 0, 0.25, 0.625], ["O", "16f", 0.1067, 0.0101, 0.6995]], "relaxed_in": "r²SCAN", "starting_structure": "a calculated one from the Open Quantum Materials Database"}, "values": {"host_band_gap_eV": 3.85, "stable_charges": null, "transition_levels": [{"charges": "+3/+1", "above_valence_band_eV": null, "below_conduction_band_eV": null}, {"charges": "+1/-1", "above_valence_band_eV": null, "below_conduction_band_eV": null}], "formation_energy_with_fermi_level_at_valence_band_top_eV": {"+3": null, "+2": null, "+1": null, "0": 4.13, "-1": 6.29}, "formation_energy_with_fermi_level_in_mid_gap_eV": 3.86, "growth_for_these_energies": {"favours_the_defect": "most", "chemical_potentials_from_elements_at_0_K_eV": {"N": -1.03, "O": -1.73}, "in_equilibrium_with": ["N₂ gas at 1000 K and 1 bar", "solid Sr₃Cr₂O₈ from the Materials Project", "solid SrCr₂O₄ from the Materials Project"]}, "capture_of_a_carrier": {"charge_before": -1, "captures": "hole", "zero_phonon_line_eV": 2.16, "relaxation_energy_eV": 0.95, "mean_phonon_energy_meV": 57, "huang_rhys_factor": 16.8, "classical_barrier_to_nonradiative_capture_eV": 0.38, "emission_peak_if_radiative_eV": 1.2, "emission_width_at_300_K_eV": 0.61}}, "ground_state": {"method": "r²SCAN", "program": "our DFT code", "energy_above_hull_meV_per_atom": 14, "magnetic_order": "none"}, "notes_on_the_results": {"notes": ["Aligned by the mean electrostatic potential, HSE06's valence-band top lies 0.68 eV below r²SCAN's, and its conduction-band bottom 0.47 eV above r²SCAN's, whose gap is 2.70 eV with the supercell's settings. Unless it is said below, a deep level stays put while those edges move, so its depth changes by that edge's shift.", "The formation energies and levels are from single points in our DFT code with r²SCAN, at the same k-point, on the structures that VASP relaxed: the perfect cell's and the defect's at charges of +3, +2, +1, 0 and −1. The elements' energies are our DFT code's too, as the chemical potentials are. The structures, the spins, the orbitals that decide which states count and the relaxation that follows a capture are VASP's. So are r²SCAN's own gap and band edges above, and the energy by which the perfect crystal traps a carrier, which therefore compares only roughly with the energies here.", "A charge between +1 and −1 may be stable too.", "At a charge of −1, it has 1 Cr at 1.61 Å, where O had 1 Cr at 1.64 Å. At a charge of +1, it has 1 O at 1.38 Å and 1 Cr at 1.76 Å, where O had 1 Cr at 1.64 Å, and lies 1.1 Å off the site. At a charge of +3, it has 2 O at 1.37 to 1.41 Å, where O had 1 Cr at 1.64 Å (of which 1 Cr is now 1.95 Å away), and lies 1.3 Å off the site, and one Cr atom has moved 0.8 Å away from the defect's site.", "At a charge of −1 the defect can capture a hole from the valence-band top, which frees 2.16 eV. The atoms then move, by 3.7 amu^½ Å in mass-weighted distance, and give 0.95 eV to phonons, so the emission peaks at 1.20 eV. Of that relaxation, 0.37 eV is the correction for the cell's size, mostly for the ions' polarisation beyond it. The motion and its forces are only those within the cell. By the forces that set off that motion, the phonons' mean energy is 57 meV, and so the Huang–Rhys factor is 17. That makes the band 0.55 eV wide at half its height in the cold, and 0.61 eV at 300 K. The two states' parabolas cross 0.38 eV up, which is the classical barrier to capture without light. Any error in HSE06's gap passes into these energies. This capture is at the level (0/−1), 2.16 eV above the valence-band top and 1.69 eV below the conduction-band bottom. That isn't among the levels above, since the state at a charge of 0 didn't come out stable. In that state, with one unpaired electron and 50% of the atoms' spin on one N, it has 1 Cr at 1.68 Å, where O had 1 Cr at 1.64 Å. Stiff modes rule the phonons' mean energy, so the Huang–Rhys factor is a lower bound. The hole is taken from its band's edge, though by this method it first traps itself in this crystal, by 0.45 eV, which would lower the zero-phonon line by as much. In our tests in GaN, this method's emission peaks were 0.15 to 0.9 eV too low.", "N₂ and O₂ are taken as no richer than at 1000 K and 1 bar, and all else is at 0 K. With the Fermi level near enough to the valence-band top its energy may be below zero, and if so it would form until it had pushed the Fermi level back.", "At one or more charges, the potentials at the distant atoms, on which the correction for the supercell's size is aligned, disagree among themselves. So that correction is unusually uncertain there, and the values that it's likeliest to spoil aren't given.", "With two or more holes, this defect may have a lower structure than the search found, since the atoms around it can then bond or move in more ways than were tried. So the values that this is likeliest to change aren't given, and the others are for the structures that were found.", "The remaining notes are on the crystal's structure and ground state.", "The crystal lies 14 meV per atom above another structure of this formula, a measured one (COD 9014695) in space group P2_1/c."]}, "run_times": {"this_property": ["Our DFT code, r²SCAN single point, 7 runs: from 6 s (12 atoms, 75 k-points) to 45 s (60 atoms, 1 k-point, spin-polarised) on 4 vCPUs (Intel Xeon), summing to 2.8 min.", "Our DFT code, HSE06 single point with band energies (12 atoms, 75 k-points, bands at 2 k-points): 30 s on 16 vCPUs (Intel Xeon).", "Our DFT code, r²SCAN single point with band energies (12 atoms, 128 k-points, bands at 4 k-points): 11 s on 4 vCPUs (Intel Xeon).", "Our DFT code, r²SCAN DFPT Γ-point phonons, permittivity and Born charges with their ground state (12 atoms, 128 k-points, further k-points of its own for the field's response): 23 s on 16 vCPUs (AMD EPYC).", "pydefect, finite-size charge corrections, 18 runs: 2 to 3 s each on 4 vCPUs, summing to 42 s.", "Its runs, timed or not, include those on the perfect crystal, and any on an element, but not those behind its hull of competing phases."]}}